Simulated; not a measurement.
{"formula": "Ba2In", "space_group": "I4/mmm", "property": "optical response and colour of a metal", "method": {"name": "r²SCAN", "program": "dft", "known_error": "In our tests on 21 metals, its reflectance near 633 nm missed the measured one by 4 percentage points in the median, but by 19 to 28 in copper, TiN and AuAl₂, and in an earlier test by 38 in VN."}, "notes": ["The spectrum is that of independent particles, without local fields or spin–orbit coupling. The free electrons' damping isn't calculated, but taken as 0.1 eV. The transitions between bands are smeared by 0.1 eV, and their lifetimes, which would smooth peaks and dips, are left out.", "A reflectance is a flat surface's at normal incidence, and the colour is that of its mirror reflection in daylight. They and ε are means over polarisations. The film is free-standing and has that mean ε, and the sunlight is AM1.5G. The sphere is far smaller than the wavelength, and a value for a range is a mean over photon energy. The dip is the lowest clear local minimum from 390 to 750 nm, and its place is only rough.", "These are the figures of the magnetic order that is given, and can change much with that order. The plasma energy and colour can be far off if the moments are false. Local fields would change ε most for light polarised perpendicular to its layers.", "The lowest plasmon is taken as the first energy at which ε₁ rises through zero with an ε₂ under 2, or under 5 if that zero is sharp. The strongest peak of energy loss can lie far higher. Over 8 eV ε₁ often grazes zero, so the plasmon can be many eV wide, and another zero could have counted. Its energy hasn't been tested against measurement."], "caution": "The crystal's structure or ground state is in some doubt; see the notes after the results.", "values": {"unscreened_plasma_energy_of_free_electrons_eV": 2.3, "polarisation_of_plasmon_and_onset": "across c", "lowest_plasmon_eV": 8.25, "interband_onset_eV": null, "reflectance_percent": {"450 nm": 39, "550 nm": 52, "633 nm": 50, "650 nm": 50}, "permittivity_at_633_nm": {"ε1": -3.2, "ε2": 9.8}, "dip_in_reflectance": {"wavelength_nm": 400, "reflectance_percent": 36}, "interband_ε2": {"0.5 eV": 54, "0.75 eV": 37, "1 eV": 24, "1.25 eV": 20, "1.5 eV": 13, "2 eV": 9.6, "3 eV": 5.3, "5 eV": 2.6}, "plasmonic_quality_−ε1/ε2_at_633_nm": 0.33, "colour_CIELAB": {"L*": 76, "a*": -3, "b*": 12, "C*": 12}, "sunlight_absorbed_by_an_opaque_piece_percent": 46, "daylight_through_a_10_nm_film_percent": 47, "width_of_hyperbolic_range_eV": null, "absorption_of_a_small_sphere_in_water_um2_per_um3": {"400 to 700 nm": 36, "700 to 1350 nm": 9.4}, "mean_interband_ε2_from_800_to_2500_nm": 28}, "structure": {"cell": {"a": 4.311, "c": 15.74}, "sites": [["Ba", "4e", 0, 0, 0.3733], ["In", "2a", 0, 0, 0]], "relaxed_in": "r²SCAN", "starting_structure": "a calculated one from the Alexandria database"}, "ground_state": {"method": "r²SCAN", "program": "dft", "energy_above_hull_meV_per_atom": 25, "magnetic_order": "antiferromagnetic"}, "notes_on_the_results": {"notes": ["The free electrons' plasma energy is 2.30 eV (2.5 across c and 1.8 along c). The plasmon is given for light polarised across c, where the crystal conducts best. That polarisation's ε₁ first rises through zero at 0.35 eV, but with an ε₂ of 77 that is too damped to count as a plasmon. The lowest zero that is sharp, or has little loss, is the plasmon at 8.25 eV.", "Up to 8 eV, the mean ε₂ of the transitions between bands has a local peak of 55 at 0.4 eV. For light polarised across c, the ε₂ of the transitions between bands is already over 1 at 0.3 eV, the lowest energy that is looked at, so no onset is given. A clear window, in which it stays under 1 just above the plasmon, is looked for only where the plasmon lies under 5 eV.", "At 633 nm, by axis, ε is −5.2 + 10i across c and 0.87 + 9.0i along c. Depending on the polarisation, the reflectance runs from 39 to 57%, a contrast of 18 points.", "The absorption of a small sphere of it in water has no strong, clear peak between 0.5 and 5 eV, but rises to 106 μm² per μm³ by 5 eV. The sphere's plasmon needs ε₁ near −3.5 and a small ε₂.", "From 0.3 eV, the lowest energy that is looked at, to 0.88 eV, ε₁ is negative for one polarisation and positive for another, and that is the widest of several such stretches. But to count as hyperbolic it has to be larger in size than ε₂ in both, and no such range is 0.05 eV wide. Within that stretch it comes nearest at 0.64 eV, where ε is −18 + 48i across c and 18 + 39i along c.", "The order of its spins splits polarisations that the structure makes alike, so its contrast between polarisations and any hyperbolic range may owe something to that order, and aren't given as values.", "The remaining notes are on the crystal's structure and ground state.", "Another structure of this formula, one from the Materials Project in space group Pnma, lies 15 meV per atom below the crystal.", "Only some starts reach its moments, and DFT often gives such a metal moments that the real one lacks, so this one's may not be real."]}, "run_times": {"this_property": ["r²SCAN single point with independent-particle optics (6 atoms, 864 k-points, 131 bands, k·p interpolation between the k-points, spin-polarised): 1.9 min on 16 vCPUs (AMD EPYC)."]}}